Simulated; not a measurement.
{"film": "amorphous In–Zn oxide (In:Zn = 5:1)", "defect": "one added H", "method": "Plane-wave PAW DFT in VASP 6.6.1, with the potentials In_d, Ga_d_GW, Zn, O and H, at 450 eV, in a periodic amorphous cell of about 72 metal atoms, made self-consistent at the one k-point (¼, ¼, ¼). Each run begins with a rough one in PBEsol, which in a charged cell gives a BRMIX warning, as it starts from neutral atoms. Every run is a single point at a structure that r²SCAN relaxed in our DFT code, in a cell that a learned potential had quenched. A defect's structure is a minimum from a search about one site. It needn't be the lowest there, nor its charge the stable one. The cell has one defect for about 100 O, and a uniform background cancels any charge. Its O are matched to the perfect film's by the least movement, which also names any vacant site, and a distance from the defect is from the nearest of that site and its H. r²SCAN and LAK are meta-GGAs, and HSE06 is a screened hybrid. A shift is a core electron's binding energy, as XPS sees it, less its element's mean in the perfect cell. An initial-state shift has no hole, and is that of the depth of r²SCAN's 1s level, for the metals too. A shift with the hole comes from the cost in total energy of taking an electron from one atom's O 1s, In 3d, Ga 2p or Zn 2p shell and out of the cell, while the valence electrons relax, without spin, and the atoms and the other core electrons are held. That cost less the 1s level's depth is set against its mean over eight O, or two atoms of that metal, drawn at random from the perfect cell, and the difference is added to the initial-state shift. A defect's cell is aligned with the perfect one on the levels of the half of the atoms that lie furthest from the defect. The atoms described are any hydroxyl's O, the nearest metal to any H on metal and, where electrons are trapped, the nearby metal or pair of metals whose spheres gain most s electrons in r²SCAN. Beside an H, those must also match the metals that hold the electrons in our DFT code. If that leaves no O or no metal, the most changed one is added, which is that within 4 Å whose 1s level the defect moves most, up or down. In, Ga and Zn count as bonded to O within 2.65, 2.35 and 2.5 Å, and to H within 2.45, 2.2 and 2.25, and H to O within 1.3.", "film's_making": "The film is modelled by 7 cubic, periodic and stoichiometric cells of 174 atoms, with no surface and no hydrogen of their own. A learned potential cooled each from a melt, at 30 K/ps from 1,900 to 700 K, at no pressure. Most compositions were cooled more slowly, but those like this one then tend to crystallise. 1 more of this film's cells was dropped for beginning to crystallise. r²SCAN relaxed the cells to zero pressure, though a cube keeps a shear stress of about 1 GPa, and aged them: it put a vacancy (neutral, and +2) or a proton at each O, or a hydride beside each metal atom, relaxed, undid that and relaxed again, and kept any form that was over 0.04 eV lower with no O–O or metal–metal bond. A wider search can still find lower ones. A sputtered or ALD film isn't made so, and its structure may differ.", "known_errors": "An initial-state shift can have the wrong sign beside a defect: in our first 450 or so defects, r²SCAN's hole added 0.4 to 1.0 eV at a hydroxyl, and took 0.3 to 1.0 eV from a metal with trapped electrons, 0.2 ± 0.1 from a hydride's metal and 0.1 ± 0.2 from an O beside a vacancy. Beside a charged defect that was alone, with no free carriers, the shifts would be roughly 0.2 eV higher for each positive charge and lower for each negative one, which can be 100% of them, and that isn't added. The few drawn atoms leave the zero of the shifts with a hole unsure by about 0.04 eV, or 8% of a shift of 0.5 eV. In five defects' cells, a cutoff of 600 eV or four k-points moved r²SCAN's shifts by at most 0.01 eV, or 2% of their mean size. Between gases, such shifts were within about 5% of those of PySCF with all electrons, though each metal had only two or three gases. No larger cell was tried, and no second code has repeated a film.", "lab_check": "Against hydroxyls' measured O 1s shifts in eight crystalline hydroxides and oxyhydroxides, r²SCAN's were 14% (0.16 eV) off on average, mostly too small, which passes our bar of 25%. LAK's and HSE06's were 12% off. In amorphous InGaZnO₄, ZnGa₂O₄ and ZnAl₂O₄, seven separations of O 1s from a metal's line, less the same in that metal's own oxide, were 92% (0.23 eV) off in r²SCAN, which misses that bar, though the sources themselves scatter by 0.1 to 0.3 eV. The shifts of metal–metal bonds in GaSe and InSe had the right sign and were 33% too small, but are too few for a test. No shift at a vacancy or a hydride was checked.", "series": "XPS shifts: added H atoms in amorphous In–Zn oxide (In:Zn = 5:1)", "cell": {"name": "cell 3, site 94, from a search of the whole cell", "atoms_with_no_defect": "In60 Zn12 O102", "side_Å": 13.24, "film's_density_g/cm³": 6.63}, "charge": "−1", "hydrogen_is": "a hydroxyl", "atoms_within_4_Å_of_the_defect_or_described_below,_by_their_numbers_in_this_cell,_xyz_in_Å": "H 174: 0.00 0.00 0.00; O 169: 0.18 0.99 0.02; O 100: -0.84 -1.45 0.05; Zn 71: -0.93 -0.99 1.94; In 16: -0.27 1.71 -1.92; In 4: 2.06 1.86 0.89; O 107: 0.87 -1.67 2.24; In 18: -1.62 2.10 1.35; O 82: -0.80 0.77 2.76; O 163: -1.72 0.31 -2.41; In 46: -2.68 -0.98 -0.91; O 168: -2.99 0.51 0.71; O 141: 1.38 0.66 -2.74; In 36: 2.20 -1.10 -2.05; In 29: 0.23 -3.20 0.52; O 111: 1.96 -2.60 -0.58; O 94: 3.31 -0.22 -0.43; In 9: 1.66 0.20 3.12; O 170: -1.72 3.07 -0.59; O 160: 0.26 3.31 1.48; O 159: 0.70 -2.09 -3.21; O 123: 0.82 3.47 -1.71", "about_this_form": ["This form is a minimum in r²SCAN, but not in HSE06. Relaxing it in HSE06 in our DFT code led to another structure, with a move of 0.6 Å. All values here, HSE06's included, are at r²SCAN's structure.", "Unlike most, this form came from a search of the whole cell, and its H lies within 3.5 Å of the site.", "In r²SCAN this form's highest filled level lies over the conduction edge or within 0.3 eV of it, so in a larger cell the band may take its electrons.", "Its H is bonded as at charge +1, and metals nearby trap the two further electrons. Except in Ga-rich films with no In, such forms nearly always lie over their site's form at +1 in HSE06, even with the Fermi level at the conduction edge.", "The film doesn't go back once this defect is undone, so its changes include a lasting rearrangement."], "atoms": [{"line": "O 1s of atom 169", "is": "a hydroxyl's O", "neighbours_(and_how_many_O_each_metal_has)": "In at 2.12 Å (6 O), In at 2.24 Å (4 O), In at 2.50 Å (6 O); H at 1.003 Å", "from_the_defect_Å": 1.0, "in_the_perfect_film": "In at 2.09 Å (6 O), In at 2.21 Å (6 O), In at 2.24 Å (6 O), In at 2.39 Å (6 O)", "moved_from_there_Å": 0.13, "initial-state_shift_in_r²SCAN_eV": 0.38, "of_which_the_change_from_the_perfect_film_eV": 0.61, "shift_with_the_hole_eV": {"r²SCAN": 0.92, "LAK": 1.02, "HSE06": 0.88}}, {"line": "In 3d of atom 9", "is": "a metal with a share of the trapped electrons", "neighbours": "O at 2.19, 2.21, 2.22, 2.49 and 2.55 Å; nearest metal In at 2.81 Å", "from_the_defect_Å": 3.54, "in_the_perfect_film": "O at 2.05, 2.06, 2.13, 2.22 and 2.39 Å; nearest metal In at 3.04 Å", "moved_from_there_Å": 0.33, "s_electrons_gained_in_r²SCAN": 0.11, "initial-state_shift_in_r²SCAN_eV": 0.35, "of_which_the_change_from_the_perfect_film_eV": -0.18, "shift_with_the_hole_eV": {"r²SCAN": -0.27, "LAK": -0.29, "HSE06": -0.32}}, {"line": "In 3d of atom 4", "is": "a metal with a share of the trapped electrons", "neighbours": "O at 2.19, 2.24, 2.28 and 2.38 Å; nearest metal In at 2.81 Å", "from_the_defect_Å": 2.91, "in_the_perfect_film": "O at 2.09, 2.14, 2.19, 2.24, 2.39 and 2.45 Å; nearest metal In at 3.15 Å", "moved_from_there_Å": 0.68, "s_electrons_gained_in_r²SCAN": 0.1, "initial-state_shift_in_r²SCAN_eV": 0.63, "of_which_the_change_from_the_perfect_film_eV": 0.15, "shift_with_the_hole_eV": {"r²SCAN": 0.02, "LAK": 0.02, "HSE06": -0.02}}], "other_atoms_within_4_Å": {"columns": "the atom (and its neighbours), its distance from the defect in Å, its initial-state shift in r²SCAN, and the change in that from the perfect film, in eV", "rows": ["O 100 (In2Zn, was In3Zn) 1.68 -0.64 -0.65", "Zn 71 (4 O) 2.37 -0.49 -0.16", "In 16 (6 O) 2.58 -0.65 0.03", "O 107 (In3Zn, was In2Zn) 2.93 -0.15 -0.42", "In 18 (6 O) 2.97 0.06 -0.04", "O 82 (In3Zn) 2.98 -0.21 -0.25", "O 163 (In4) 2.98 -0.15 -0.05", "In 46 (6 O) 2.99 -0.70 -0.21", "O 168 (In4) 3.12 -0.20 -0.20", "O 141 (In3) 3.14 -0.32 0.08", "In 36 (5 O, was 6 O) 3.20 -0.50 -0.11", "In 29 (6 O, was 5 O) 3.25 -0.12 -0.09", "O 111 (In3, was In4) 3.31 -0.56 -0.26", "O 94 (In3, was In4) 3.34 -0.08 0.06", "O 170 (In4) 3.57 0.01 -0.02", "O 160 (In4) 3.64 -0.04 0.16", "O 159 (In3) 3.89 -0.43 0.10", "O 123 (In4) 3.96 -0.04 0.08"]}, "initial-state_shifts_in_r²SCAN_of_the_cell's_101_O_other_than_a_hydroxyl's": {"mean_change_from_the_perfect_film_of_the_12_within_4_Å_eV": -0.11, "greatest_eV": {"here": 0.98, "at_the_same_sites_in_the_perfect_film": 0.75}, "number_over_+0.8_eV": {"here": 1, "at_the_same_sites_in_the_perfect_film": 0}}, "rough_addition_to_the_shifts_beside_the_defect_if_it_were_alone,_with_no_background_or_free_carriers,_as_a_point_charge_in_the_film's_calculated_static_permittivity_eV": -0.17, "mean_seconds_for_one_hole_on_16_vCPUs,_with_the_last_two_starting_from_r²SCAN's_orbitals": {"the start in PBEsol": 304, "r²SCAN": 450, "LAK": 632, "HSE06": 2594}, "run_times": ["r²SCAN ground state, with core levels and field gradients, in VASP, 2 runs (174 to 175 atoms): 436 to 604 s each on 16 vCPUs (AMD EPYC, Intel Xeon).", "single points with a core hole in r²SCAN, then LAK, then HSE06, in VASP, 3 runs (175 atoms): 2,978 to 5,419 s each on 16 vCPUs (AMD EPYC, Intel Xeon).", "LAK ground state, with core levels and field gradients, in VASP (175 atoms): 580 s on 16 vCPUs (Intel Xeon).", "HSE06 ground state, with core levels and field gradients, in VASP (175 atoms): 3,657 s on 16 vCPUs (AMD EPYC)."]}